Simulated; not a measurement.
{"formula": "FeO(O2)(SO4)", "space_group": "P-1", "property": "plasma frequency and Fermi velocity", "method": {"name": "r²SCAN+rVV10", "program": "The DFT code and BoltzTraP2 26.3.1", "known_error": "In our tests on 28 metals, its plasma frequencies missed the measured ones by 13% in the median and were mostly too high, most of all in the magnets Fe and FeSn, at 1.7 and 2.6 times the measured."}, "notes": ["BoltzTraP2 interpolated the bands from 9703 irreducible k-points. The sums over the Fermi surface are at 300 K, without spin–orbit coupling. The plasma frequency is Drude's, unscreened. All electrons are taken to have one mean free path λ, which isn't calculated. Correlations that make electrons heavier are left out.", "These are the figures of the magnetic order that is given, and can change much with that order.", "The remaining notes are on the crystal's structure and ground state.", "r²SCAN+rVV10 can give a metal moments that are too large, or that the real one lacks, and can choose the wrong order."], "caution": "Some of these results are doubtful; see the notes after them.", "structure": {"cell": {"a": 4.385, "b": 5.831, "c": 9.272, "alpha": 97.42, "beta": 91.23, "gamma": 90.45}, "sites": [["Fe", "1a", 0, 0, 0], ["Fe", "1c", 0, 0.5, 0], ["S", "2i", 0.4383, 0.2096, 0.8008], ["O", "2i", 0.0238, 0.2387, 0.4481], ["O", "2i", 0.1579, 0.2651, 0.0814], ["O", "2i", 0.2319, 0.3331, 0.399], ["O", "2i", 0.2501, 0.0052, 0.8322], ["O", "2i", 0.2507, 0.4244, 0.8284], ["O", "2i", 0.3052, 0.7642, 0.0849], ["O", "2i", 0.4513, 0.8248, 0.3432]], "relaxed_in": "r²SCAN+rVV10", "starting_structure": "a calculated one from the Alexandria database"}, "values": {"plasma_frequency_eV": 0.99, "rms_fermi_velocity_1e5_m_per_s": 1.14, "resistivity_times_mean_free_path_1e-16_ohm_m2": 98.3, "lowest_plasma_frequency_eV": 0.08, "highest_plasma_frequency_eV": 1.7, "resistivity_times_mean_free_path_along_best_axis_1e-16_ohm_m2": 35.3, "resistivity_times_mean_free_path_along_worst_axis_1e-16_ohm_m2": null, "spin_polarisation_of_current_percent": 100}, "ground_state": {"method": "r²SCAN+rVV10", "program": "dft", "energy_above_hull_meV_per_atom": 101, "magnetic_order": "ferrimagnetic"}, "notes_on_the_results": {"notes": ["The plasma frequency is 1.70 eV along b, 0.17 at 3° from a and 0.08 at 3° from the normal to the ab plane, with a root mean square of 0.99.", "The resistivity times λ is 35.3 × 10⁻¹⁶ Ω m² along b, 490 at 2° from a and 5400 normal to the ab plane, with a harmonic mean of 98.3. A product of over 999 isn't given as a value, since it is only rough, and the k-mesh's noise can make it far too low.", "The mean plasma frequency is 0.99 eV for the majority spin and 0.01 eV for the minority spin, which add in squares. In these sums the two spins have 0.37 and 0.00 states per eV and atom. With one relaxation time, the current's spin polarisation is 100%, in favour of the majority spin.", "A plasma frequency under 0.2 eV may be mostly the k-mesh's noise.", "Its free electrons move almost only along one direction. Such a metal often opens a gap by a Peierls distortion, which needs a larger cell or less symmetry than the relaxation allows.", "In this method it has few carriers, whose number rests on a slight overlap of the bands, so these figures are only rough.", "The remaining notes are on the crystal's structure and ground state.", "The crystal's relaxation began in space group P2_1/m with 18 atoms in the primitive cell, and didn't keep that symmetry.", "The crystal's O₂ or O₃ groups have unpaired electrons, which r²SCAN+rVV10 spreads into a band. The superoxides of K, Rb and Cs are really insulators (Kováčik et al., 2012, arXiv:1206.1423), and this crystal may well be one too."]}, "run_times": {"this_property": ["r²SCAN+rVV10 single point with band energies, 26 runs (18 atoms, 420 k-points, spin-polarised): from 51 s (bands at 162 k-points) to 3.0 min (bands at 747 k-points) on 16 vCPUs, summing to 33 min.", "BoltzTraP2, band interpolation and Boltzmann transport, 3 runs (18 atoms, 6 bands): from 3 s (162 irreducible k-points) to 7 s (1,234 irreducible k-points) on 4 vCPUs (AMD EPYC), summing to 13 s.", "BoltzTraP2, band interpolation and Boltzmann transport, 2 runs (18 atoms, 6 bands): 22 s (3,421 irreducible k-points) and 3.7 min (9,703 irreducible k-points) on 32 vCPUs.", "Together these used 11 vCPU-hours."]}}